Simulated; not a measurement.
{"formula": "Bi5Nb3O15", "space_group": "Pnc2", "property": "band gap", "method": {"name": "HSE06, without phonons or spin–orbit coupling, but for the values that name the coupling", "program": "dft", "known_error": "In our tests on 25 oxides of early transition metals to which it gave 2 to 4 eV, HSE06 missed the measured gap, mostly an edge of absorption, by 0.4 eV on average, and was usually too wide."}, "notes": ["The change that spin–orbit coupling makes to the gap is from HSE06 made self-consistent with it.", "Coordinates of k are in the reciprocal axes of the conventional cell."], "structure": {"cell": {"a": 21.428, "b": 5.459, "c": 5.53}, "sites": [["Bi", "2a", 0, 0, 0], ["Bi", "4c", 0.257, 0.0097, 0.0581], ["Bi", "4c", 0.3765, 0.5206, 0.0155], ["Nb", "2b", 0.5, 0, 0.0751], ["Nb", "4c", 0.1093, 0.0004, 0.5808], ["O", "2a", 0, 0, 0.6177], ["O", "4c", 0.0904, 0.771, 0.8681], ["O", "4c", 0.0885, 0.2445, 0.853], ["O", "4c", 0.1919, 0.0082, 0.5864], ["O", "4c", 0.3063, 0.7496, 0.3251], ["O", "4c", 0.3084, 0.2444, 0.3134], ["O", "4c", 0.4117, 0.5922, 0.6356], ["O", "4c", 0.4804, 0.2458, 0.3635]], "relaxed_in": "r²SCAN+rVV10", "starting_structure": "a calculated one from the Materials Project"}, "values": {"band_gap_eV": 2.56, "gap_type": "direct", "valence_top_at": "Γ", "conduction_bottom_at": "Γ", "least_direct_gap_eV": 2.56, "band_gap_with_spin_orbit_eV": 2.68, "least_direct_gap_with_spin_orbit_eV": 2.68}, "ground_state": {"method": "r²SCAN+rVV10", "program": "dft", "energy_above_hull_meV_per_atom": 14, "band_gap_eV": 1.72, "band_gap_with_spin_orbit_eV": 1.81, "magnetic_order": "none"}, "notes_on_the_results": {"notes": ["The conduction bands are as low at the zone-boundary point k = (0.5, 0, 0), to within 0.01 eV."]}, "run_times": {"this_property": ["HSE06 single point with band energies (46 atoms, 18 k-points, bands at 2 k-points): 99 s on 32 vCPUs (Intel Xeon).", "HSE06 single point with band energies (46 atoms, 9 k-points, bands at 1 k-point): 71 s on 16 vCPUs (Intel Xeon).", "HSE06+SOC single point with band energies (46 atoms, 9 k-points, bands at 1 k-point): 3.5 min on 32 vCPUs (AMD EPYC).", "Together these used 3.1 vCPU-hours."]}}